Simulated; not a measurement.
{"formula": "Y2PtGeSi", "space_group": "C2/m", "property": "magnetic moments under pressure", "method": {"name": "r²SCAN, from cells of slightly less and more volume with the shape and atoms relaxed, at 0 K", "program": "dft", "known_error": "In our tests of r²SCAN on three strongly magnetic metals, the net moment's fall with pressure was within 12% of the measured one in two of them, but three times too small in YFe₂, and in 29 crystals whose d ln m/d ln V was 1 or more, another meta-GGA found no magnetic order in half, and typically differed by a factor of two in the rest."}, "notes": ["The values leave out spin–orbit coupling."], "caution": "The crystal's structure or ground state is in some doubt; see the notes after the results.", "values": {"log_moment_slope_with_log_volume": -4.02, "hydrostatic_bulk_modulus_GPa": 101}, "structure": {"cell": {"a": 10.414, "b": 4.281, "c": 10.345, "beta": 118.06}, "sites": [["Y", "4i", 0.0125, 0, 0.3297], ["Y", "4i", 0.1894, 0, 0.1112], ["Pt", "4i", 0.264, 0, 0.6523], ["Ge", "4i", 0.4795, 0, 0.1155], ["Si", "4i", 0.3608, 0, 0.4424]], "relaxed_in": "r²SCAN", "starting_structure": "a calculated one from the Open Quantum Materials Database"}, "ground_state": {"method": "r²SCAN", "program": "dft", "energy_above_hull_meV_per_atom": 25, "magnetic_order": "ferromagnetic"}, "notes_on_the_results": {"notes": ["With 2% less and more volume (steps of 0.02 in ln V), and the shape and atoms relaxed, in the same magnetic order, the pressure changes by +2.13 and −1.90 GPa, which is a bulk modulus of 101 GPa. Each 1% of volume changes a by 0.25%, b by 0.30% and c by 0.51%, and the angles too.", "The integral of the spin density's size, which is 0.11 μB per atom, changes by +6.75% when squeezed and by −9.33% when stretched, so d ln m/d ln V is −4.02. The net moment changes by +0.034 and −0.046 μB per formula unit.", "The remaining notes are on the crystal's structure and ground state.", "DFT often gives a metal weak moments that the real one lacks, so this one's may not be real."]}, "run_times": {"this_property": ["r²SCAN relaxation in a fixed cell, 9 runs (10 atoms, 480 k-points, spin-polarised): from 32 s (4 steps) to 3.9 min (5 steps) on 16 vCPUs, summing to 11 min."]}}